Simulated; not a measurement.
{"formula": "Ti3Cu2Ga", "space_group": "P4/mmm", "property": "orbital make-up of the electronic states", "method": {"name": "r²SCAN, with Löwdin's projections of the states", "program": "our DFT code", "known_error": "In our tests on 61 crystals, our DFT code and VASP agreed within 0.05 eV on a centre and 1 point on a share nine times in ten, but another choice of orbitals often changes a share by 10 to 60% of itself, and typically moves a centre by 0.1 eV, or by 0.3 for an early metal's d and 0.7 for a metal's p."}, "notes": ["Our DFT code projects the states on free atoms' orbitals, made orthogonal by Löwdin's method, and our own script averages over energy, so counts and shares are approximate.", "A shell's centre is the mean energy of the middle 80% of its filled states, over all its element's atoms, and its marks are the means around their 10% and 90% points. Its count includes its share of the bonds, so a formally empty shell has one too.", "Energies are from the Fermi level, and states are counted down to −12 eV, or −17 for Ti 3d, Ga 4s and Ga 4p. A shell may have gaps between its marks, so its centre is a mean and needn't be a level. Weight in a distant band can pull a mark far out, and the centre too.", "Densities of states are of both spins, and are converged to about 5%, except beside narrow peaks and in dips. Those at the Fermi level are averaged over about 0.1 eV, so beside a steep edge they take in its tail.", "The rest of the states lies in shells that aren't named, such as most elements' outer s, or in no orbital, as between the atoms. Most metals' empty p shells aren't projected on, so their neighbours' counts and shares take in part of that weight.", "The remaining notes are on the crystal's structure and ground state.", "r²SCAN can give a metal moments that are too large, or that the real one lacks, and can choose the wrong order."], "caution": "The crystal's structure or ground state is in some doubt; see the notes after the results.", "values": {"filled_shells": {"Ti 3d": {"electrons_per_atom": 3.0, "centre_eV": -1.69, "lower_mark_eV": -4.3, "upper_mark_eV": -0.3}, "Cu 3d": {"electrons_per_atom": 9.6, "centre_eV": -3.39, "lower_mark_eV": -4.1, "upper_mark_eV": -2.4}, "Ga 4s": {"electrons_per_atom": 1.1, "centre_eV": -7.04, "lower_mark_eV": -9.8, "upper_mark_eV": -3.2}, "Ga 4p": {"electrons_per_atom": 2.5, "centre_eV": -3.38, "lower_mark_eV": -7.7, "upper_mark_eV": -1.2}}, "states_at_the_fermi_level_per_eV_per_atom": 0.6, "mean_states_per_eV_per_atom_in_ranges_from_the_fermi_level": {"−1.5 to 0 eV": 0.8, "−0.3 to 0 eV": 0.71, "0 to 0.3 eV": 0.67, "0 to 1.5 eV": 0.77}, "shares_at_the_fermi_level_percent": {"Ti 3d": 74, "Cu 3d": 7, "Ga 4p": 3, "the rest": 15}, "states_at_the_fermi_level_per_eV_per_atom_of_its_element": {"Ti 3d": 0.89, "Cu 3d": 0.13, "Ga 4s": 0.015, "Ga 4p": 0.12}}, "structure": {"cell": {"a": 2.793, "c": 11.297}, "sites": [["Ti", "1a", 0, 0, 0], ["Ti", "2g", 0, 0, 0.3245], ["Cu", "2h", 0.5, 0.5, 0.162], ["Ga", "1d", 0.5, 0.5, 0.5]], "relaxed_in": "r²SCAN", "starting_structure": "a calculated one from the Alexandria database"}, "ground_state": {"method": "r²SCAN", "program": "our DFT code", "energy_above_hull_meV_per_atom": 72, "magnetic_order": "antiferromagnetic", "kind_of_order_is_decided_in_this_method": false}, "notes_on_the_results": {"notes": ["Within 1.5 eV of the Fermi level the density of states, per eV and atom and averaged over about 0.1 eV, is highest (0.99) at −0.40 eV. Within 1.5 eV of the Fermi level it is lowest (0.55) at the lower end of that range.", "The remaining notes are on the crystal's structure and ground state.", "The magnetic order is undecided, since the lowest states are too close to rank with confidence."]}, "run_times": {"this_property": ["Our DFT code, r²SCAN single point with density of states (12 atoms, 507 k-points, 1,587-point k-mesh for the density of states, spin-polarised): 42 s on 16 vCPUs (AMD EPYC)."]}}